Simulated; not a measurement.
{"formula": "Fe2Si3", "space_group": "P-4c2", "property": "band gap", "method": {"name": "HSE06, without phonons or spin–orbit coupling", "program": "dft", "known_error": "In our tests on 44 magnetic insulators of 3d metals, HSE06 missed the measured gap, mostly an edge of absorption, by 0.7 eV on average, and was usually too wide."}, "notes": ["The least direct gap is taken within one spin.", "HSE06's band edges were sought on its k-mesh, at points where the ground state's bands lie at or near their edges, and where its own levels pointed to a narrower gap. So a place that symmetry doesn't fix is usually taken from those bands, and is only rough.", "HSE06 can open a false gap in a magnetic chalcogenide, pnictide or intermetallic compound of V, Cr, Fe, Co or Ni that is really a metal, or make a real gap far too wide: in one of our tests three times the measured one.", "Coordinates of k are in the reciprocal axes of the conventional cell.", "The remaining notes are on the crystal's structure and ground state.", "r²SCAN puts the magnetic metals Cr, Fe and Co too low in energy beside many of their compounds, so one that has been made can seem unstable, most of all where that element is among its competing phases.", "r²SCAN can choose the wrong magnetic order, or give one to a crystal that really has none."], "caution": "Some of these results are doubtful; see the notes after them.", "values": {"band_gap_eV": 0.69, "gap_type": "indirect", "valence_top_at": "Γ", "conduction_bottom_at": "near k = (0.25, 0.25, 0)", "least_direct_gap_eV": 1.16, "least_direct_gap_at": "Γ", "sizes_of_the_largest_moments_within_atomic_spheres_μB": {"Fe": 1.68}}, "structure": {"cell": {"a": 5.286, "c": 8.384}, "sites": [["Fe", "2a", 0, 0, 0.25], ["Fe", "2d", 0.5, 0.5, 0], ["Fe", "4i", 0, 0.5, 0.1289], ["Si", "4e", 0.3252, 0.3252, 0.25], ["Si", "8j", 0.1474, 0.2912, 0.9098]], "relaxed_in": "r²SCAN", "starting_structure": "a guess, made by putting other elements into a known structure and scaling its cell"}, "ground_state": {"method": "r²SCAN", "program": "dft", "energy_above_hull_meV_per_atom": 106, "band_gap_eV": 0.26, "magnetic_order": "ferrimagnetic"}, "notes_on_the_results": {"notes": ["Both edges belong to the spin of the negative moments.", "The moments change markedly in HSE06: one on Fe is 1.68 μB, against 0.56 μB in r²SCAN.", "The remaining notes are on the crystal's structure and ground state.", "Another structure of this formula, one built by analogy with a form of Ru₂Si₃, in space group Pbcn, lies 26 meV per atom below the crystal.", "Calculated moments can open a gap as narrow as this crystal's in one that is really a metal, as r²SCAN's do in TaSe₂, though a real gap may also be wider."]}, "run_times": {"this_property": ["HSE06 single point with band energies, 2 runs (20 atoms, 32 k-points, spin-polarised): 50 s (bands at 1 k-point) and 74 s (bands at 3 k-points) on 16 vCPUs (AMD EPYC).", "HSE06 single point (20 atoms, 32 k-points, spin-polarised): 41 s on 16 vCPUs (AMD EPYC).", "Together these used 44 vCPU-minutes."]}}